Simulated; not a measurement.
{"formula": "BaSrLaWO6", "space_group": "P-1", "property": "Bader charges", "method": {"name": "r²SCAN+U (U = 3 eV on W), with Bader's analysis of the density", "program": "our DFT code", "known_error": "In our tests on over 100 crystals, our DFT code's and VASP's mean charges of an element differed by 0.01 e in the median, and by about 0.3 e at most, in perchlorates, where our DFT code's match a calculation with all the electrons."}, "notes": ["A Bader charge is not an oxidation state: in a salt it's usually smaller, and in an alloy it also counts how the atoms share the space.", "Our own script averages the atoms' charges, and gives any maximum of the density on a bond between two like atoms of a non-metal or metalloid to those atoms.", "The values leave out spin–orbit coupling.", "The remaining notes are on the crystal's structure and ground state.", "The gap in r²SCAN+U may be too narrow, but a U on Mo or W can also open a gap in a crystal that is really a metal.", "The magnetic orders were compared without spin–orbit coupling, which is strong on W, and can change which is lowest.", "r²SCAN+U can choose the wrong magnetic order, or give one to a crystal that really has none.", "A U can give moments to a compound with one d electron that really has none, as it does the metal SrVO₃, and VO₂, whose ions really pair."], "caution": "The crystal's structure or ground state is in some doubt; see the notes after the results.", "values": {"mean_charges_e": {"Ba": 1.57, "Sr": 1.63, "La": 2.08, "W": 2.87, "O": -1.36}, "mean_basin_volumes_Å3": {"Ba": 22.9, "Sr": 17.7, "La": 17.9, "W": 9.7, "O": 14.6}}, "structure": {"cell": {"a": 5.998, "b": 6.035, "c": 8.593, "alpha": 90.15, "beta": 89.69, "gamma": 89.9}, "sites": [["Ba", "2i", 0.0035, 0.528, 0.7523], ["Sr", "2i", 0.4968, 0.0356, 0.7474], ["La", "1a", 0, 0, 0], ["La", "1h", 0.5, 0.5, 0.5], ["W", "1b", 0, 0, 0.5], ["W", "1e", 0.5, 0.5, 0], ["O", "2i", 0.0833, 0.0021, 0.2705], ["O", "2i", 0.1787, 0.2607, 0.5322], ["O", "2i", 0.2283, 0.3102, 0.9703], ["O", "2i", 0.2748, 0.8159, 0.5455], ["O", "2i", 0.3284, 0.7641, 0.9533], ["O", "2i", 0.4399, 0.5431, 0.2298]], "relaxed_in": "r²SCAN+U (U = 3 eV on W)", "starting_structure": "a calculated one from the Materials Project"}, "ground_state": {"method": "r²SCAN+U", "program": "our DFT code", "energy_above_hull_meV_per_atom": 78, "magnetic_order": "ferromagnetic", "kind_of_order_is_decided_in_this_method": false}, "notes_on_the_results": {"notes": ["The remaining notes are on the crystal's structure and ground state.", "The lowest calculated mixture of competing phases rests on the fitted energy of W, with which that metal's compounds are usually off by 0.1 eV for each of its atoms, and seldom by over 0.3. Alloys and other metal-rich compounds of W are left out in r²SCAN+U, and one of them might lower the mixture.", "The magnetic order is undecided, since the lowest states are too close to rank with confidence.", "The gap depends on the order: in r²SCAN+U and on the same k-points, another state, with opposed spins and no net moment, has a gap that is 0.19 eV wider."]}, "run_times": {"this_property": ["Our DFT code, r²SCAN+U single point with Bader charges (20 atoms, 144 k-points, spin-polarised): 1.7 min on 16 vCPUs (AMD EPYC)."]}}